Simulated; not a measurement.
{"material": "CaZn2Ge2", "space_group": "I4/mmm (139)", "method": "Plane-wave PAW DFT in our DFT code, on a perfect, fully ordered crystal, which may really be disordered, or stable only at another pressure or temperature. The main method, r²SCAN, relaxed it at 0 K within its space group, and searched its primitive cell for a lower electronic or magnetic state. Its Fermi surface is in r²SCAN, PBEsol, LAK (the meta-GGA of Lebeda, Aschebrock and Kümmel), HSE06 and r²SCAN with spin–orbit coupling, all from that structure and any moments, with no further search. Spin–orbit coupling is left out unless it's named. The interpolated bands were cut into sheets at a row of energies, for a thermal mean at 295 K, and Chambers's formula was summed over the electrons' semiclassical orbits on them, without magnetic breakdown. Except in any section on phonons, the scattering isn't calculated. Every state is assumed to have either the same mean free path λ or the same relaxation time, whose size then cancels from the weak-field Hall coefficient. In r²SCAN, PBEsol, LAK, HSE06 and r²SCAN with spin–orbit coupling the sheets are the program's coarser ones, since the run with the usual ones failed. The Hall tensors for assumed scattering in r²SCAN, PBEsol, LAK, HSE06 and r²SCAN with spin–orbit coupling, at 295 K, and any bands' parts of them, come instead from further runs, in which our own code summed the weak-field limit of Chambers's formula over the sheets' triangles, with no orbits. Those sheets were cut at the usual accuracy, though in PBEsol, LAK and HSE06 without the program's optional refinement.", "definitions": "The Hall tensor R is that of E = (R B) × J, and is negative for electrons. Its mean is a third of its trace. The Hall density is 1/|eR|, from that mean, and counts the carriers only for a single round pocket. ρλ is the resistivity times an equal path, and its mean is that of the mean conductivity. The Hall mobility is the size of the mean R over the mean resistivity, so in an anisotropic metal it mixes directions. It's left out where the anisotropy is extreme, or puts it above the mobility for every choice of axes. The ballistic conductance is per area of the named plane. x lies along a, y in the plane of a and b, and z at right angles to both.", "tests": "Our tests, as shares of a Hall tensor's largest component (or of 0.5e-10 m³/C, if that is more), for assumed scattering: in the main method, finer meshes and sheets moved about 4,000 metals' tensors at 0 K by a median 0.3%, about one in 100 by over 10%, and the worst by 56%. Our own sum over the triangles stands in for the orbits where the usual sheets failed, where ρλ differs over tenfold between directions, or where the tensors at 0 and 295 K lie very far apart. In PBEsol, VASP with BoltzTraP2 repeated 131 cells of up to 8 atoms within a median 2.5% for equal paths and 5% for equal times, though a tenth were over about 20% off, and the worst 73%. The finer settings moved the mean transverse magnetoresistance at 100 T nm by a median 0.3% of itself and up to 20%, where it's over 0.001%. HSE06's k-mesh is twice as coarse as the others', and neither it nor the phonons' meshes were tested.", "lab_check": "Our Hall coefficients missed their lab check, which was fixed beforehand for equal paths. In 15 nonmagnetic compounds at room temperature, two of them silicides and none an aluminide, the main method's differed from the measured ones by a median 59%, with one sign wrong, and 5 of 14 elements' signs were wrong too. For equal times the compounds' differed by 57%, with no sign wrong. With the phonons' own scattering they differed by 39%, with no sign wrong, in the 14 that gave a value. Most of the measurements are of films or were read off figures, and three doubtful ones were left out. Other studies of three of our worst misses, which we looked for only afterwards, differ from those used by up to tenfold and lie nearer to ours, so these figures may overstate our errors up to twofold.", "series": ["Crystals in I4/mmm with 1 Ca, 2 Ge and 2 X in the primitive cell: Hall coefficients", "Crystals in I4/mmm with 1 Ca, 2 Zn and 2 X in the primitive cell: Hall coefficients"], "doubts": ["Some of these results are doubtful; see the notes after them."], "with_the_phonons'_scattering": "Its phonons weren't calculated, so its stability is unchecked too.", "Hall_coefficient_at_295_K_for_assumed_scattering_1e-10_m3_C": {"r²SCAN": {"equal_mean_free_paths": {"field along a": 2.2, "field along c": -1.17, "mean": 1.08}, "equal_relaxation_times": {"field along a": 6.45, "field along c": 2.1, "mean": 5.0}}, "PBEsol": {"equal_mean_free_paths": {"field along a": 0.829, "field along c": -3.28, "mean": -0.539}, "equal_relaxation_times": {"field along a": 4.5, "field along c": 0.301, "mean": 3.1}}, "LAK": {"equal_mean_free_paths": {"field along a": 1.46, "field along c": -0.372, "mean": 0.85}, "equal_relaxation_times": {"field along a": 6.09, "field along c": 2.77, "mean": 4.98}}, "HSE06": {"equal_mean_free_paths": {"field along a": 1.05, "field along c": -1.3, "mean": 0.266}, "equal_relaxation_times": {"field along a": 5.84, "field along c": 2.22, "mean": 4.63}}, "r²SCAN with spin–orbit coupling": {"equal_mean_free_paths": {"field along a": 2.19, "field along c": -1.16, "mean": 1.07}, "equal_relaxation_times": {"field along a": 6.34, "field along c": 2.13, "mean": 4.94}}}, "its_mean_for_equal_paths": {"sign": "The methods disagree on its sign.", "range_across_methods_1e-10_m3_C": 1.62, "as_percent_of_their_mean_size": 210.0, "equal_times_give_the_opposite_sign_in": ["PBEsol"]}, "from_that_mean": {"r²SCAN": {"sign": "as of holes", "Hall_density_1e22_per_cm3": 5.8, "Hall_density_per_atom": 1.11, "Hall_mobility_for_each_nm_of_path_cm2_V_s": 0.451}, "LAK": {"sign": "as of holes", "Hall_density_1e22_per_cm3": 7.35, "Hall_density_per_atom": 1.41, "Hall_mobility_for_each_nm_of_path_cm2_V_s": 0.341}, "HSE06": {"sign": "as of holes", "Hall_density_1e22_per_cm3": 23.5, "Hall_density_per_atom": 4.5, "Hall_mobility_for_each_nm_of_path_cm2_V_s": 0.105}, "r²SCAN with spin–orbit coupling": {"sign": "as of holes", "Hall_density_1e22_per_cm3": 5.82, "Hall_density_per_atom": 1.12, "Hall_mobility_for_each_nm_of_path_cm2_V_s": 0.447}}, "by_band_in_r²SCAN_for_equal_paths": {"about": "The bands near the Fermi level, upwards in energy, but for those with next to no part. Two that a screw axis sticks together on a face of the zone count as one.", "bands": [{"percent_of_the_conductivity": 0.0, "part_of_the_mean_Hall_coefficient_1e-10_m3_C": 0.018}, {"percent_of_the_conductivity": 57.5, "part_of_the_mean_Hall_coefficient_1e-10_m3_C": 8.56}, {"percent_of_the_conductivity": 42.5, "part_of_the_mean_Hall_coefficient_1e-10_m3_C": -7.5}]}, "magnetoresistance": {"about": "The rise of the resistivity in a field, in % and to no finer than 0.001, for equal paths. It depends only on the field times the path. A mean is over fields and currents along x, y and z. These values have no lab check.", "transverse_mean": {"r²SCAN": {"100 T nm": 3.0, "1000 T nm": 73.0}, "PBEsol": {"100 T nm": 2.9, "1000 T nm": 68.0}, "LAK": {"100 T nm": 3.2, "1000 T nm": 77.0}, "HSE06": {"100 T nm": 2.9, "1000 T nm": 75.0}, "r²SCAN with spin–orbit coupling": {"100 T nm": 2.9, "1000 T nm": 73.0}}, "longitudinal_mean": {"r²SCAN": {"100 T nm": 1.5, "1000 T nm": 18.0}, "PBEsol": {"100 T nm": 1.4, "1000 T nm": 19.0}, "LAK": {"100 T nm": 1.5, "1000 T nm": 18.0}, "HSE06": {"100 T nm": 1.4, "1000 T nm": 18.0}, "r²SCAN with spin–orbit coupling": {"100 T nm": 1.4, "1000 T nm": 18.0}}, "in_r²SCAN_at_100_T_nm": {"field along x": {"current along x": 1.7, "current along y": 2.9, "current along z": 3.4}, "field along y": {"current along x": 2.9, "current along y": 1.7, "current along z": 3.4}, "field along z": {"current along x": 2.5, "current along y": 2.5, "current along z": 1.0}}}, "Fermi_surface": {"r²SCAN": {"rho_lambda_1e-16_ohm_m2": {"along a": 22.5, "along c": 27.2, "mean": 23.9}, "mean_speed_1e5_m_s": 7.9, "ballistic_conductance_1e15_S_m2": {"(001)": 0.282, "(100)": 0.323, "(110)": 0.325, "(101)": 0.322, "(111)": 0.324}}, "PBEsol": {"rho_lambda_1e-16_ohm_m2": {"along a": 18.8, "along c": 21.4, "mean": 19.6}, "mean_speed_1e5_m_s": 7.51, "ballistic_conductance_1e15_S_m2": {"(001)": 0.354, "(100)": 0.39, "(110)": 0.394, "(101)": 0.389, "(111)": 0.393}}, "LAK": {"rho_lambda_1e-16_ohm_m2": {"along a": 23.4, "along c": 28.6, "mean": 24.9}, "mean_speed_1e5_m_s": 7.91, "ballistic_conductance_1e15_S_m2": {"(001)": 0.267, "(100)": 0.308, "(110)": 0.312, "(101)": 0.308, "(111)": 0.31}}, "HSE06": {"rho_lambda_1e-16_ohm_m2": {"along a": 23.7, "along c": 29.1, "mean": 25.3}, "mean_speed_1e5_m_s": 8.37, "ballistic_conductance_1e15_S_m2": {"(001)": 0.264, "(100)": 0.304, "(110)": 0.308, "(101)": 0.303, "(111)": 0.307}}, "r²SCAN with spin–orbit coupling": {"rho_lambda_1e-16_ohm_m2": {"along a": 22.6, "along c": 27.3, "mean": 24.0}, "mean_speed_1e5_m_s": 7.86, "ballistic_conductance_1e15_S_m2": {"(001)": 0.281, "(100)": 0.322, "(110)": 0.323, "(101)": 0.32, "(111)": 0.322}}}, "at_0_K": {"Hall_coefficient_1e-10_m3_C": {"r²SCAN": {"equal_mean_free_paths": {"field along a": 3.38, "field along c": -0.924, "mean": 1.94}, "equal_relaxation_times": {"field along a": 6.77, "field along c": 2.43, "mean": 5.32}}}, "largest_change_of_a_component_with_finer_meshes_and_sheets_in_r²SCAN": {"equal_mean_free_paths": {"1e-10_m3_C": 0.007, "percent_of_the_largest_component": 0.2}, "equal_relaxation_times": {"1e-10_m3_C": 0.003, "percent_of_the_largest_component": 0.0}}}, "second_code": {"method": "VASP 6.6.1's PBEsol bands on the same structure, interpolated by BoltzTraP2 and summed at 295 K by our own code. That interpolation converges slowly where bands cross, so its values on a coarser mesh are given too.", "Hall_coefficient_1e-10_m3_C_from_4554_distinct_k_points": {"equal_mean_free_paths": {"field along a": 1.03, "field along c": -2.78, "mean": -0.24}, "equal_relaxation_times": {"field along a": 5.1, "field along c": 0.865, "mean": 3.69}}, "Hall_coefficient_1e-10_m3_C_from_2023_distinct_k_points": {"equal_mean_free_paths": {"field along a": 0.845, "field along c": -2.49, "mean": -0.266}, "equal_relaxation_times": {"field along a": 5.13, "field along c": 0.759, "mean": 3.67}}, "largest_difference_from_dft's_PBEsol_as_percent_of_its_largest_component": {"equal_mean_free_paths": 15.0, "equal_relaxation_times": 13.0}}, "copper_calculated_likewise": {"Hall_coefficient_at_295_K_1e-10_m3_C": {"with_the_phonons'_scattering": {"r²SCAN": -0.399, "PBEsol": -0.389, "RPBE": -0.477}, "equal_mean_free_paths": {"r²SCAN": -0.357, "PBEsol": -0.358, "LAK": -0.35, "HSE06": -0.375}, "equal_relaxation_times": {"r²SCAN": -0.452, "PBEsol": -0.453, "LAK": -0.444, "HSE06": -0.472}}, "transverse_magnetoresistance_at_100_T_nm_percent": {"r²SCAN": 0.027, "PBEsol": 0.027, "LAK": 0.027, "HSE06": 0.028}}, "structure_in_r²SCAN": {"conventional_cell": {"lengths_A": [4.2531, 4.2531, 10.5974], "angles_deg": [90.0, 90.0, 90.0]}, "primitive_vectors_A": [[-2.1265, 2.1265, 5.2987], [2.1265, -2.1265, 5.2987], [2.1265, 2.1265, -5.2987]], "fractional_sites": [["Ca", 0.0, 0.0, 0.0], ["Zn", 0.75, 0.25, 0.5], ["Zn", 0.25, 0.75, 0.5], ["Ge", 0.3828, 0.3828, 0.0], ["Ge", 0.6172, 0.6172, 0.0]]}, "notes_on_the_results": {"doubts": ["For a field along at least one axis, the Hall coefficient's sign depends on the scattering.", "In r²SCAN its bands' parts of the mean Hall coefficient for equal paths nearly cancel, so unequal scattering could change even its sign."]}, "run_times": ["r²SCAN relaxation of the crystal, with a search for lower electronic states, in our DFT code (5 atoms): 376 s on 32 vCPUs (Intel Xeon).", "r²SCAN Fermi sheets at 295 K, with their orbits in a magnetic field, in our DFT code, in which at least one calculation stopped for want of memory: 88 s on 16 vCPUs (Intel Xeon).", "r²SCAN Fermi sheets at 295 K, with their orbits in a magnetic field, in our DFT code (5 atoms): 96 s on 16 vCPUs (AMD EPYC).", "r²SCAN Fermi sheets at 0 K, with their orbits in a magnetic field, in our DFT code, 2 runs (5 atoms): 51 to 123 s each on 16 vCPUs (AMD EPYC 9755, Intel Xeon).", "PBEsol Fermi sheets at 295 K, with their orbits in a magnetic field, in our DFT code, in which at least one calculation stopped for want of memory: 47 s on 16 vCPUs (Intel Xeon).", "PBEsol Fermi sheets at 295 K, with their orbits in a magnetic field, in our DFT code (5 atoms): 103 s on 16 vCPUs (Intel Xeon).", "LAK Fermi sheets at 295 K, with their orbits in a magnetic field, in our DFT code, in which at least one calculation stopped for want of memory: 77 s on 16 vCPUs (AMD EPYC).", "LAK Fermi sheets at 295 K, with their orbits in a magnetic field, in our DFT code (5 atoms): 73 s on 16 vCPUs (Intel Xeon).", "HSE06 Fermi sheets at 295 K, with their orbits in a magnetic field, in our DFT code, in which at least one calculation stopped for want of memory: 89 s on 16 vCPUs (AMD EPYC).", "HSE06 Fermi sheets at 295 K, with their orbits in a magnetic field, in our DFT code (5 atoms): 51 s on 16 vCPUs (Intel Xeon).", "r²SCAN with spin–orbit coupling Fermi sheets at 295 K, with their orbits in a magnetic field, in our DFT code, in which at least one calculation stopped for want of memory: 511 s on 16 vCPUs (Intel Xeon).", "r²SCAN with spin–orbit coupling Fermi sheets at 295 K, with their orbits in a magnetic field, in our DFT code (5 atoms): 76 s on 16 vCPUs (Intel Xeon).", "r²SCAN Fermi sheets at 295 K, for the sum over their triangles, in our DFT code (5 atoms): 340 s on 16 vCPUs (AMD EPYC).", "PBEsol Fermi sheets at 295 K, for the sum over their triangles, in our DFT code (5 atoms): 44 s on 16 vCPUs (AMD EPYC).", "LAK Fermi sheets at 295 K, for the sum over their triangles, in our DFT code (5 atoms): 151 s on 16 vCPUs (Intel Xeon).", "HSE06 Fermi sheets at 295 K, for the sum over their triangles, in our DFT code (5 atoms): 87 s on 16 vCPUs (AMD EPYC).", "r²SCAN with spin–orbit coupling Fermi sheets at 295 K, for the sum over their triangles, in our DFT code, 2 runs (5 atoms): 76 to 752 s each on 16 vCPUs (AMD EPYC, Intel Xeon)."]}